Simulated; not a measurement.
{"formula": "La6Mg23C", "space_group": "Fm-3m", "property": "plasma frequency and Fermi velocity", "method": {"name": "r²SCAN", "program": "The DFT code and BoltzTraP2 26.3.1", "known_error": "In our tests on 28 metals, its plasma frequencies missed the measured ones by 13% in the median and were mostly too high, most of all in the magnets Fe and FeSn, at 1.7 and 2.6 times the measured."}, "notes": ["BoltzTraP2 interpolated the bands from 195 irreducible k-points. The sums over the Fermi surface are at 300 K, without spin–orbit coupling. The plasma frequency is Drude's, unscreened. All electrons are taken to have one mean free path λ, which isn't calculated. Correlations that make electrons heavier are left out."], "values": {"plasma_frequency_eV": 1.71, "rms_fermi_velocity_1e5_m_per_s": 1.85, "resistivity_times_mean_free_path_1e-16_ohm_m2": 37.3}, "structure": {"cell": {"a": 14.542}, "sites": [["La", "24e", 0.3156, 0, 0], ["Mg", "4a", 0, 0, 0], ["Mg", "24d", 0, 0.25, 0.25], ["Mg", "32f", 0.1207, 0.1207, 0.1207], ["Mg", "32f", 0.3269, 0.3269, 0.3269], ["C", "4b", 0.5, 0.5, 0.5]], "relaxed_in": "r²SCAN", "starting_structure": "a measured one from the Crystallography Open Database"}, "ground_state": {"method": "r²SCAN", "program": "dft", "energy_above_hull_meV_per_atom": 0, "magnetic_order": "none"}, "notes_on_the_results": {"notes": ["On their own k-mesh, these sums have 0.83 states per eV and atom at the Fermi level."]}, "run_times": {"this_property": ["r²SCAN single point with band energies, 9 runs (30 atoms, 4×4×4 k-mesh): from 14 s (bands at 20 k-points) to 1.8 min (bands at 320 k-points) on 16 vCPUs (AMD EPYC), summing to 8.7 min.", "BoltzTraP2, band interpolation and Boltzmann transport, 5 runs (30 atoms, 11 bands): from 3 s (35 irreducible k-points) to 6 s (195 irreducible k-points) on 4 vCPUs (AMD EPYC), summing to 20 s.", "Together these used 2.3 vCPU-hours."]}}